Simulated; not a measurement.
{"formula": "Zn3TeS2", "space_group": "Cc", "property": "large polarons", "method": {"name": "r²SCAN, by Fröhlich's model and Feynman's solution of it, from the band masses, the Born charges and the vibrations at Γ", "program": "dft", "known_error": "In our tests on six simple semiconductors and halides, the electrons' coupling lay within 20% of the value that follows from measurements in five (listed by Devreese, arXiv:cond-mat/0004497) and was half of it in CuCl (whose measured phonon we took from memory), and holes, edges of d or f bands and compounds of Pb, Bi or Po weren't tested."}, "notes": ["Spin–orbit coupling is left out. Where an edge is made of the levels of Te, other than s levels, it can change that carrier's mass severalfold, and the other values change with the mass.", "Masses are in electron masses, at the polar phonons' energy from each band edge, and α is the Fröhlich coupling. The model leaves out short-range forces, which can trap a carrier whatever its α.", "The remaining notes are on the crystal's structure and ground state.", "The gap in r²SCAN is typically 20 to 30% too narrow, by our tests."], "structure": {"cell": {"a": 6.892, "b": 11.947, "c": 6.883, "beta": 109.35}, "sites": [["Zn", "4a", 0, 0.0813, 0], ["Zn", "4a", 0.0364, 0.2355, 0.5024], ["Zn", "4a", 0.0448, 0.3992, 0.0326], ["Te", "4a", 0.4021, 0.0859, 0.1348], ["S", "4a", 0.4005, 0.2568, 0.6369], ["S", "4a", 0.4021, 0.4171, 0.1359]], "relaxed_in": "r²SCAN", "starting_structure": "a calculated one from the Alexandria database"}, "values": {"electron_frohlich_coupling": 0.423, "electron_polaron_binding_meV": 15, "electron_polaron_mass_m_e": 0.18, "hole_frohlich_coupling": 0.871, "hole_polaron_binding_meV": 32, "hole_polaron_mass_m_e": 0.69, "mean_longitudinal_polar_phonon_meV": 36}, "ground_state": {"method": "r²SCAN", "program": "dft", "energy_above_hull_meV_per_atom": 42, "magnetic_order": "none"}, "notes_on_the_results": {"notes": ["ε∞ is 6.35 and ε₀ is 9.62, and 1/ε∞ − 1/ε₀, as a mean over directions, is 0.0536. The longitudinal polar modes that screen most lie between 24 and 41 meV.", "Electrons, at Γ: the conductivity mass is 0.17, and α uses ⟨√m⟩² = 0.16. Summed over the polar modes, α is 0.42, and with a mean phonon of 36 meV the length √(ħ/2mω) is 25.3 Å. The polaron is bound by 15.4 meV, and its mass is 0.18.", "Holes, at Γ: the conductivity mass is 0.55, and α uses ⟨√m⟩² = 0.69. Summed over the polar modes, α is 0.87, and with a mean phonon of 36 meV the length √(ħ/2mω) is 12.3 Å. The polaron is bound by 31.9 meV, and its mass is 0.69. With the band's anisotropy, the coupling adds to the polaron's mass, to first order, as α = 1.31 would in a round band. By direction and band, the masses run from about 0.15 to 2.1 or more, so one mass stands for them only roughly.", "Each band within 0.12 eV of an edge is calculated out to 0.4 Å⁻¹ from it, and interpolated smoothly between the calculated directions. The conductivity mass is from the carriers' mean squared speed in those bands, by Boltzmann's weights. Their kT is set to two fifths of the phonons' energy, so that a parabolic band's current would be carried at that energy.", "For the coupling and the range of masses, a band is taken as a parabola in each direction, which understates α and the polaron's mass where it flattens further out. Where it doesn't reach the phonons' energy, the parabola is fitted where it comes nearest to that, and is rough. In the coupling, a split-off band counts by its Boltzmann factor at 300 K, or is left out if it's over 0.04 eV away and flat in some direction. A polaron's mass is the conductivity mass times the factor that Feynman's whole solution gives for the ellipsoid that best fits its band."]}, "run_times": {"this_property": ["r²SCAN DFPT Γ-point phonons, permittivity and Born charges with their ground state (12 atoms, 4×4×4 k-mesh, further k-points of its own for the field's response): 1.8 min on 16 vCPUs (AMD EPYC).", "r²SCAN single point with band energies (12 atoms, 36 k-points, bands at 105 k-points): 15 s on 16 vCPUs (AMD EPYC).", "r²SCAN single point with band energies (12 atoms, 36 k-points, bands at 169 k-points): 78 s on 4 vCPUs (Intel Xeon).", "Together these used 38 vCPU-minutes."]}}